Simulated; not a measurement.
{"formula": "Cs2UOBr5", "space_group": "I4mm", "property": "refractive index and optical absorption", "method": {"name": "r²SCAN+U by independent particles, moved to HSE06's gap, without excitons, local fields, phonons or spin–orbit coupling", "program": "dft", "known_error": "We have no test on magnets, and in our tests on 54 other crystals with direct gaps over 1.2 eV, it missed the refractive index measured below the gap by 3% on average."}, "notes": ["In a magnet one shift for all transitions is crude, and those within an ion's own shell, which colour many such crystals, are missing. With uranium, spin–orbit coupling could lower the edge by anything from almost nothing to about 1.2 eV, and no value from this spectrum is corrected for that. If p, d or f levels of uranium form a band edge, spin–orbit coupling mixes them, which can brighten a weak or forbidden transition, though not one that parity forbids. r²SCAN+U misplaces the f levels of uranium, so the transitions from or to them are unreliable.", "Spin–orbit coupling, which is left out, splits a partly filled f shell, and may change the gap and this spectrum markedly.", "The onsets share the error of HSE06's gap. We have no test on such magnets, and in our tests on four magnetic dioxides of actinides HSE06 missed the measured gap by 0.3 eV on average.", "The remaining notes are on the crystal's structure and ground state.", "The ground state's moments on uranium are the spins alone, without the orbital moments that spin–orbit coupling brings. The real moments on uranium, and their order, may be quite different, or they may vanish.", "In our tests on UO₂, CeO₂ and CeF₃, the gap in r²SCAN+U was about 1 to 3 eV too narrow (against the measured gaps in Chen and Kaltsoyannis, J. Phys. Chem. C 126, 11426, 2022; Lukens et al., Chemical Science, 2023; and Itoh et al., Journal of Luminescence, 2009).", "With spin–orbit coupling a gap in r²SCAN+U is usually too narrow, so it needn't be nearer the real one than the gap without.", "r²SCAN+U can choose the wrong magnetic order, or give one to a crystal that really has none."], "caution": "Some of these results are doubtful; see the notes after them.", "values": {"refractive_index_at_long_wavelengths": 1.74, "electronic_permittivity": 3.02, "refractive_index_at_589_nm": 1.77, "refractive_index_at_589_nm_by_polarisation": {"across c": 1.77, "along c": 1.78}, "birefringence_at_long_wavelengths": 0.011, "birefringence_at_589_nm": 0.008, "abbe_number": 29, "onset_of_direct_absorption_at_1_per_μm_eV": 4.18, "onset_above_band_gap_eV": 0.52, "onset_of_direct_absorption_at_10_per_μm_eV": 4.75, "direct_absorption_at_589_nm_per_μm": 0, "efficiency_of_an_ideal_solar_cell_0.5_μm_thick_by_direct_absorption_percent": 0.1}, "structure": {"cell": {"a": 7.978, "c": 10.63}, "sites": [["Cs", "4b", 0, 0.5, 0], ["U", "2a", 0, 0, 0.24], ["O", "2a", 0, 0, 0.0704], ["Br", "2a", 0, 0, 0.498], ["Br", "8c", 0.249, 0.249, 0.2497]], "relaxed_in": "r²SCAN+U (U = 1 eV on uranium)", "starting_structure": "a calculated one from the Alexandria database"}, "ground_state": {"method": "r²SCAN+U", "program": "dft", "energy_above_hull_meV_per_atom": 27, "magnetic_order": "antiferromagnetic", "kind_of_order_is_decided_in_this_method": false}, "notes_on_the_results": {"notes": ["Every transition is moved up by 1.44 eV, which makes the least direct gap 3.66 eV, as in HSE06. That is also its band gap.", "The transition across r²SCAN+U's least direct gap is forbidden or nearly so: its Kane energy 2|p|²/m is under 0.01 eV. The first transition at that point whose mean Kane energy is 1 eV or more lies 2.68 eV higher.", "Direct absorption that is under 1 per μm, but can still matter in a thick piece, begins at the least direct gap of 3.66 eV.", "The polarisations' onsets lie close together: their spread, from where one reaches 1 per μm to where all do, is 0.02 eV.", "Up to 11 eV, the mean ε₂, smoothed by 0.1 eV, has peaks of 1.6 at 5.6 eV, 1.8 at 6.0 eV, 2.4 at 7.9 eV and 3.9 at 9.3 eV.", "The order of its spins splits polarisations that the given structure makes alike, so the spread of the onsets is unsure, and the birefringence may owe something to that order.", "The remaining notes are on the crystal's structure and ground state.", "The magnetic order is undecided, since the lowest states are too close to rank with confidence. The spins lie 7.8 Å or more apart and hardly couple, so they would be paramagnetic at all but the lowest temperatures.", "The gap depends on the order: in r²SCAN+U and on the same k-points, another state, with a net moment of 1.0 μB per formula unit, has a gap that is 0.06 eV narrower."]}, "run_times": {"this_property": ["HSE06 single point with band energies, 2 runs (18 atoms, 16 k-points, bands at 4 k-points, spin-polarised): 4.9 to 5.4 min each on 32 vCPUs (Intel Xeon).", "PBEsol+U single point, 2 runs (18 atoms, 4 k-points, spin-polarised): 10 to 19 s each on 4 vCPUs.", "PBEsol+U search for the lowest filling of the orbitals (18 atoms, 4 k-points, spin-polarised, light settings): 42 s on 4 vCPUs (Intel Xeon).", "r²SCAN+U single point with independent-particle optics, 2 runs (18 atoms, 64 k-points, spin-polarised): 27 s (1 k-point for the optics, 62 empty bands) and 11 min (138 empty bands, k·p interpolation between the k-points) on 16 vCPUs (AMD EPYC).", "Together these used 8.5 vCPU-hours."]}}